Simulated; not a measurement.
{"formula": "Au6Bi5", "space_group": "Cmmm", "property": "Bader charges", "method": {"name": "r²SCAN, with Bader's analysis of the density", "program": "our DFT code", "known_error": "In our tests on over 100 crystals, our DFT code's and VASP's mean charges of an element differed by 0.01 e in the median, and by about 0.3 e at most, in perchlorates, where our DFT code's match a calculation with all the electrons."}, "notes": ["Sites are numbered by element in the order of the structure's list, and are given only where an element's atoms differ by 0.05 e or more.", "A Bader charge is not an oxidation state: in a salt it's usually smaller, and in an alloy it also counts how the atoms share the space.", "Our own script averages the atoms' charges, and gives any maximum of the density on a bond between two like atoms of a non-metal or metalloid to those atoms.", "Electrons between the atoms, as in an electride, count as an atom's unless the density has a maximum there.", "The values leave out spin–orbit coupling."], "structure": {"cell": {"a": 4.23, "b": 30.597, "c": 4.102}, "sites": [["Au", "4i", 0, 0.0435, 0], ["Au", "4i", 0, 0.3965, 0], ["Au", "4j", 0, 0.217, 0.5], ["Bi", "2c", 0.5, 0, 0.5], ["Bi", "4i", 0, 0.3018, 0], ["Bi", "4j", 0, 0.1193, 0.5]], "relaxed_in": "r²SCAN", "starting_structure": "a calculated one from the Alexandria database"}, "values": {"mean_charges_e": {"Au": -0.51, "Bi": 0.61}, "charges_of_unlike_sites_e": {"Au1": -0.43, "Au2": -0.53, "Au3": -0.57}, "mean_basin_volumes_Å3": {"Au": 23.3, "Bi": 25.1}}, "ground_state": {"method": "r²SCAN", "program": "our DFT code", "energy_above_hull_meV_per_atom": 52, "magnetic_order": "none"}, "run_times": {"this_property": ["Our DFT code, r²SCAN single point with Bader charges (11 atoms, 336 k-points): 53 s on 4 vCPUs (AMD EPYC)."]}}